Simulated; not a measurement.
{"formula": "Cs2AlP3O10", "space_group": "P2_1/c", "property": "phonon spectrum", "method": {"name": "harmonic phonons by finite displacements in r²SCAN", "program": "The DFT code for the forces and phonopy 4.13 for the interpolation, with our own scripts for the force constants and sums", "known_error": "In our tests of r²SCAN on insulators without moments, the highest optical frequency at Γ, without any longitudinal shift, was typically 1.3% from the measured one (91 crystals) and the entropy at 298 K 1.2% (62), with nine in ten within about 6 and 4%, but one soft polar mode was 30% too low."}, "notes": ["The force constants are from frozen waves at 8 distinct wavevectors, on a superlattice that is at least 18 Å across.", "The LO–TO splitting is from Born charges and ε∞ found by perturbation theory with r²SCAN.", "The optical frequencies at Γ are without the shift of the longitudinal modes.", "The sums over the modes are given whether or not the crystal survives to each temperature, and leave out anharmonicity and thermal expansion.", "An instability between the calculated wavevectors could be missed, as could a weak one to a uniform strain.", "The Debye temperature is that of a Debye spectrum with the same mean frequency, and can lie far from the usual one, which rests on the sound waves.", "The dispersion's lines are in the reciprocal axes of the conventional cell, and run from Γ up to the wave that doubles the primitive cell. A point with * is interpolated, which is least sure for the lowest branches, and can make a real mode imaginary. At ζ = 0 the longitudinal modes have their shift for that direction. Only the lowest and the highest modes are listed, and … stands for the rest.", "Wavevectors q are in the reciprocal axes of the conventional cell.", "The remaining notes are on the crystal's structure and ground state.", "The gap in r²SCAN is typically 20 to 30% too narrow, by our tests."], "values": {"has_imaginary_modes": false, "highest_frequency_cm-1": 1296, "optical_frequencies_at_gamma_cm-1": [35, 37, 41, 43, 44, 48, 50, 51, 52, 52, 53, 54, 55, 57, 60, 60, 60, 62, 63, 65, 66, 69, 70, 72, 81, 81, 83, 87, 88, 93, 99, 103, 112, 119, 124, 131, 136, 136, 137, 141, 146, 152, 154, 155, 161, 163, 166, 172, 188, 196, 203, 206, 212, 218, 228, 232, 237, 245, 246, 258, 265, 274, 275, 277, 279, 283, 283, 284, 289, 290, 291, 298, 298, 301, 305, 307, 313, 313, 328, 331, 335, 339, 341, 350, 351, 362, 362, 367, 374, 377, 381, 387, 392, 393, 395, 398, 398, 407, 408, 411, 411, 421, 423, 427, 438, 447, 459, 460, 466, 488, 499, 500, 501, 507, 515, 516, 519, 531, 532, 533, 541, 549, 549, 558, 569, 571, 575, 575, 582, 583, 589, 590, 590, 599, 602, 610, 611, 643, 645, 648, 651, 707, 709, 726, 728, 755, 757, 764, 773, 892, 894, 901, 914, 972, 975, 977, 983, 1035, 1039, 1040, 1042, 1063, 1066, 1066, 1071, 1099, 1101, 1101, 1103, 1117, 1120, 1130, 1133, 1135, 1137, 1150, 1173, 1176, 1197, 1209, 1218, 1228, 1229, 1231, 1243, 1278, 1282, 1282, 1285], "highest_longitudinal_frequency_at_gamma_cm-1": 1296, "frequencies_at_zone_boundary_cm-1": {"q = (1/2, 0, 0)": [20, 28, 34, 37, 39, 40, 40, 42, 44, 45, 48, 51, 52, 52, 55, 56, 56, 58, 61, 62, 62, 66, 66, 69, 71, 73, 74, 80, 83, 84, 86, 88, 89, 104, 104, 110, 122, 125, 130, 131, 134, 134, 144, 147, 154, 155, 157, 161, 163, 166, 173, 188, 195, 205, 205, 211, 218, 228, 232, 237, 245, 246, 258, 265, 274, 274, 277, 279, 283, 284, 284, 290, 291, 292, 296, 298, 299, 307, 308, 312, 314, 325, 330, 336, 339, 343, 351, 351, 362, 363, 367, 374, 377, 381, 388, 392, 393, 395, 398, 398, 406, 408, 410, 411, 423, 426, 427, 438, 447, 459, 464, 466, 488, 499, 500, 504, 508, 515, 516, 520, 532, 533, 537, 541, 548, 549, 565, 569, 574, 577, 582, 582, 582, 590, 590, 596, 599, 607, 609, 613, 643, 645, 648, 652, 708, 710, 726, 727, 757, 758, 760, 773, 893, 893, 914, 924, 971, 976, 980, 987, 1035, 1040, 1042, 1043, 1063, 1066, 1066, 1072, 1099, 1101, 1101, 1103, 1117, 1122, 1130, 1133, 1135, 1138, 1149, 1173, 1174, 1213, 1216, 1227, 1230, 1230, 1239, 1242, 1279, 1281, 1285, 1290], "q = (0, 1/2, 0)": [28, 28, 37, 37, 45, 45, 48, 48, 51, 51, 52, 52, 54, 54, 56, 56, 60, 60, 61, 61, 65, 65, 66, 66, 71, 71, 74, 74, 79, 79, 91, 91, 100, 100, 106, 106, 121, 121, 125, 125, 135, 135, 138, 138, 150, 150, 160, 160, 170, 170, 180, 180, 202, 202, 210, 210, 218, 218, 237, 237, 256, 256, 259, 259, 272, 272, 274, 274, 279, 279, 286, 286, 293, 293, 297, 297, 299, 299, 316, 316, 323, 323, 337, 337, 340, 340, 348, 348, 361, 361, 369, 369, 379, 379, 388, 388, 392, 392, 403, 403, 409, 409, 415, 415, 421, 421, 434, 434, 452, 452, 461, 461, 492, 492, 503, 503, 512, 512, 521, 521, 528, 528, 539, 539, 546, 546, 564, 564, 577, 577, 581, 581, 588, 588, 595, 595, 603, 603, 616, 616, 643, 643, 651, 651, 709, 709, 732, 732, 760, 760, 763, 763, 893, 893, 905, 905, 975, 975, 999, 999, 1037, 1037, 1041, 1041, 1067, 1067, 1070, 1070, 1100, 1100, 1102, 1102, 1116, 1116, 1134, 1134, 1139, 1139, 1171, 1171, 1187, 1187, 1213, 1213, 1225, 1225, 1245, 1245, 1276, 1276, 1289, 1289], "q = (1/2, 0, 1/2)": [29, 29, 39, 39, 42, 42, 44, 44, 48, 48, 51, 51, 55, 55, 57, 57, 59, 59, 62, 62, 64, 64, 65, 65, 72, 72, 77, 77, 87, 87, 92, 92, 95, 95, 106, 106, 123, 123, 131, 131, 138, 138, 146, 146, 151, 151, 152, 152, 172, 172, 184, 184, 187, 187, 215, 215, 220, 220, 239, 239, 244, 244, 257, 257, 271, 271, 275, 275, 279, 279, 290, 290, 292, 292, 296, 296, 303, 303, 312, 312, 325, 325, 331, 331, 346, 346, 348, 348, 362, 362, 374, 374, 381, 381, 385, 385, 393, 393, 406, 406, 408, 408, 419, 419, 423, 423, 436, 436, 449, 449, 467, 467, 493, 493, 503, 503, 515, 515, 520, 520, 530, 530, 538, 538, 552, 552, 552, 552, 568, 568, 582, 582, 590, 590, 594, 594, 604, 604, 612, 612, 646, 646, 649, 649, 717, 717, 721, 721, 757, 757, 766, 766, 898, 898, 903, 903, 974, 974, 979, 979, 1035, 1035, 1041, 1041, 1069, 1069, 1070, 1070, 1105, 1105, 1110, 1110, 1116, 1116, 1129, 1129, 1142, 1142, 1174, 1174, 1188, 1188, 1215, 1215, 1232, 1232, 1237, 1237, 1281, 1281, 1286, 1286], "q = (1/2, 1/2, 1/2)": [30, 30, 42, 42, 45, 45, 47, 47, 50, 50, 54, 54, 57, 57, 59, 59, 59, 59, 60, 60, 63, 63, 70, 70, 75, 75, 79, 79, 81, 81, 89, 89, 94, 94, 108, 108, 122, 122, 127, 127, 141, 141, 143, 143, 152, 152, 153, 153, 174, 174, 176, 176, 200, 200, 205, 205, 226, 226, 237, 237, 252, 252, 254, 254, 270, 270, 278, 278, 281, 281, 282, 282, 292, 292, 293, 293, 301, 301, 314, 314, 327, 327, 338, 338, 342, 342, 345, 345, 363, 363, 374, 374, 382, 382, 389, 389, 390, 390, 396, 396, 412, 412, 415, 415, 430, 430, 435, 435, 447, 447, 459, 459, 492, 492, 500, 500, 519, 519, 519, 519, 530, 530, 538, 538, 549, 549, 550, 550, 572, 572, 583, 583, 595, 595, 597, 597, 602, 602, 616, 616, 648, 648, 648, 648, 719, 719, 720, 720, 761, 761, 761, 761, 898, 898, 899, 899, 979, 979, 985, 985, 1036, 1036, 1039, 1039, 1070, 1070, 1070, 1070, 1108, 1108, 1108, 1108, 1117, 1117, 1123, 1123, 1148, 1148, 1170, 1170, 1192, 1192, 1203, 1203, 1236, 1236, 1236, 1236, 1280, 1280, 1287, 1287], "q = (1/2, 1/2, 0)": [31, 31, 35, 35, 45, 45, 46, 46, 49, 49, 53, 53, 54, 54, 56, 56, 57, 57, 62, 62, 65, 65, 68, 68, 70, 70, 76, 76, 80, 80, 91, 91, 103, 103, 107, 107, 121, 121, 122, 122, 135, 135, 138, 138, 149, 149, 161, 161, 172, 172, 181, 181, 203, 203, 210, 210, 216, 216, 238, 238, 254, 254, 259, 259, 272, 272, 273, 273, 281, 281, 285, 285, 293, 293, 298, 298, 300, 300, 316, 316, 322, 322, 337, 337, 341, 341, 348, 348, 362, 362, 369, 369, 379, 379, 388, 388, 392, 392, 403, 403, 408, 408, 415, 415, 421, 421, 434, 434, 452, 452, 461, 461, 492, 492, 501, 501, 513, 513, 521, 521, 528, 528, 542, 542, 546, 546, 560, 560, 575, 575, 582, 582, 588, 588, 597, 597, 603, 603, 615, 615, 643, 643, 652, 652, 710, 710, 731, 731, 759, 759, 763, 763, 895, 895, 905, 905, 978, 978, 993, 993, 1036, 1036, 1042, 1042, 1066, 1066, 1071, 1071, 1101, 1101, 1102, 1102, 1117, 1117, 1133, 1133, 1138, 1138, 1172, 1172, 1183, 1183, 1213, 1213, 1235, 1235, 1240, 1240, 1277, 1277, 1288, 1288], "q = (0, 0, 1/2)": [33, 33, 40, 40, 44, 44, 45, 45, 49, 49, 51, 51, 54, 54, 56, 56, 59, 59, 62, 62, 63, 63, 65, 65, 70, 70, 78, 78, 85, 85, 92, 92, 93, 93, 107, 107, 125, 125, 129, 129, 138, 138, 145, 145, 151, 151, 156, 156, 173, 173, 184, 184, 188, 188, 213, 213, 221, 221, 238, 238, 244, 244, 257, 257, 270, 270, 277, 277, 278, 278, 288, 288, 294, 294, 296, 296, 302, 302, 312, 312, 326, 326, 331, 331, 346, 346, 349, 349, 363, 363, 374, 374, 381, 381, 384, 384, 394, 394, 406, 406, 408, 408, 418, 418, 423, 423, 437, 437, 449, 449, 469, 469, 493, 493, 504, 504, 513, 513, 521, 521, 529, 529, 538, 538, 551, 551, 554, 554, 569, 569, 580, 580, 590, 590, 595, 595, 602, 602, 611, 611, 646, 646, 648, 648, 717, 717, 721, 721, 757, 757, 767, 767, 897, 897, 902, 902, 974, 974, 979, 979, 1036, 1036, 1040, 1040, 1068, 1068, 1070, 1070, 1105, 1105, 1110, 1110, 1115, 1115, 1130, 1130, 1142, 1142, 1174, 1174, 1198, 1198, 1208, 1208, 1227, 1227, 1240, 1240, 1280, 1280, 1286, 1286], "q = (0, 1/2, 1/2)": [35, 35, 41, 41, 44, 44, 47, 47, 51, 51, 54, 54, 57, 57, 58, 58, 61, 61, 61, 61, 65, 65, 69, 69, 74, 74, 74, 74, 84, 84, 92, 92, 92, 92, 107, 107, 120, 120, 129, 129, 142, 142, 145, 145, 152, 152, 152, 152, 176, 176, 176, 176, 200, 200, 202, 202, 227, 227, 235, 235, 252, 252, 254, 254, 270, 270, 277, 277, 281, 281, 282, 282, 292, 292, 294, 294, 301, 301, 313, 313, 328, 328, 338, 338, 341, 341, 346, 346, 363, 363, 374, 374, 382, 382, 389, 389, 390, 390, 397, 397, 412, 412, 415, 415, 430, 430, 435, 435, 449, 449, 456, 456, 492, 492, 501, 501, 517, 517, 519, 519, 529, 529, 538, 538, 549, 549, 550, 550, 572, 572, 585, 585, 596, 596, 596, 596, 602, 602, 615, 615, 648, 648, 648, 648, 717, 717, 723, 723, 759, 759, 763, 763, 896, 896, 900, 900, 976, 976, 988, 988, 1037, 1037, 1039, 1039, 1069, 1069, 1070, 1070, 1107, 1107, 1108, 1108, 1119, 1119, 1124, 1124, 1148, 1148, 1168, 1168, 1191, 1191, 1212, 1212, 1222, 1222, 1243, 1243, 1278, 1278, 1289, 1289]}, "dispersion_cm-1": {"(ζ, 0, 0)": {"ζ = 0": [0, 0, 0, 36, 37, 41, 43, 44, 48, 50, 51, 52, 53, 53, 54, 55, 57, "…", 1244, 1278, 1282, 1285, 1289], "ζ = 1/4*": [13, 17, 23, 36, 40, 40, 42, 43, 46, 48, 49, 51, 52, 54, 54, "…", 1243, 1279, 1281, 1285, 1289], "ζ = 1/2": [20, 28, 34, 37, 39, 40, 40, 41, 44, 45, 48, 51, 52, 52, 55, "…", 1242, 1279, 1281, 1285, 1290]}, "(0, ζ, 0)": {"ζ = 0": [0, 0, 0, 35, 37, 41, 44, 44, 48, 50, 51, 52, 52, 53, 54, 56, 57, "…", 1243, 1278, 1282, 1285, 1293], "ζ = 1/4*": [18, 21, 29, 37, 41, 42, 45, 45, 48, 50, 51, 52, 53, 54, 57, "…", 1244, 1277, 1281, 1285, 1292], "ζ = 1/2": [28, 28, 37, 37, 45, 45, 48, 48, 51, 51, 52, 52, 54, 54, 56, 56, 60, 60, 61, 61, 65, 65, 66, 66, 71, 71, 74, 74, 79, 79, "…", 1213, 1213, 1225, 1225, 1245, 1245, 1276, 1276, 1289, 1289]}, "(0, 0, ζ)": {"ζ = 0": [0, 0, 0, 35, 37, 41, 43, 44, 48, 50, 51, 52, 53, 54, 54, 55, 57, "…", 1244, 1278, 1282, 1285, 1290], "ζ = 1/4*": [21, 22, 34, 39, 40, 42, 43, 47, 47, 49, 50, 52, 54, 55, 56, "…", 1243, 1279, 1283, 1284, 1289], "ζ = 1/2": [33, 33, 40, 40, 44, 44, 45, 45, 49, 49, 51, 51, 54, 54, 56, 56, 59, 59, 62, 62, 63, 63, 65, 65, 70, 70, 78, 78, 85, 85, "…", 1208, 1208, 1227, 1227, 1240, 1240, 1280, 1280, 1286, 1286]}}, "density_of_states": {"bin_width_cm-1": 100, "percent_of_modes": [17, 10, 12, 12, 8, 12, 4, 4, 1, 3, 4, 7, 5]}, "mean_frequency_cm-1": 484, "mean_frequency_by_element_cm-1": {"Cs": 59, "Al": 406, "P": 647, "O": 528}, "debye_temperature_of_the_mean_frequency_K": 928, "widest_gap_cm-1": 119, "branch_groups": [{"branches": 88, "range_cm-1": [0, 353], "kinetic_energy_percent": {"O": 58, "Cs": 27, "P": 12}}, {"branches": 20, "range_cm-1": [361, 438], "kinetic_energy_percent": {"O": 60, "Al": 27, "P": 13}}, {"branches": 12, "range_cm-1": [447, 521], "kinetic_energy_percent": {"O": 69, "P": 19, "Al": 12}}, {"branches": 20, "range_cm-1": [528, 620], "kinetic_energy_percent": {"O": 70, "P": 21}}, {"branches": 4, "range_cm-1": [643, 652], "kinetic_energy_percent": {"O": 71, "P": 23}}, {"branches": 4, "range_cm-1": [707, 739], "kinetic_energy_percent": {"O": 56, "P": 42}}, {"branches": 4, "range_cm-1": [755, 773], "kinetic_energy_percent": {"P": 55, "O": 43}}, {"branches": 4, "range_cm-1": [892, 925], "kinetic_energy_percent": {"O": 80, "P": 20}}, {"branches": 4, "range_cm-1": [971, 1006], "kinetic_energy_percent": {"O": 82, "P": 17}}, {"branches": 4, "range_cm-1": [1035, 1043], "kinetic_energy_percent": {"O": 93}}, {"branches": 4, "range_cm-1": [1063, 1074], "kinetic_energy_percent": {"O": 86, "P": 13}}, {"branches": 20, "range_cm-1": [1099, 1246], "kinetic_energy_percent": {"O": 62, "P": 38}}, {"branches": 4, "range_cm-1": [1275, 1296], "kinetic_energy_percent": {"O": 56, "P": 44}}], "zero_point_energy_meV_per_atom": 90.0, "vibrational_free_energy_meV_per_atom": {"50 K": 89, "100 K": 87, "200 K": 76, "298 K": 59, "600 K": -26, "1000 K": -189}, "vibrational_entropy_J_per_K_mol_atoms": {"50 K": 3.0, "100 K": 7.0, "200 K": 14.0, "298 K": 19.9, "600 K": 33.2, "1000 K": 44.8}, "isochoric_heat_capacity_J_per_K_mol_atoms": {"50 K": 4.2, "100 K": 7.6, "200 K": 12.9, "298 K": 16.4, "600 K": 21.5, "1000 K": 23.5}, "isochoric_specific_heat_at_298_K_J_per_g_K": 0.48, "mean_on_site_force_constant_N_per_m": {"Cs": 32, "Al": 298, "P": 1053, "O": 383}, "rms_displacement_along_one_axis_at_298_K_Å": {"Cs": 0.144, "Al": 0.09, "P": 0.095, "O": 0.123}, "rms_displacement_along_one_axis_at_0_K_Å": {"Cs": 0.049, "Al": 0.046, "P": 0.043, "O": 0.062}, "rms_displacement_by_axis_at_298_K_Å": {"Cs": {"a": 0.15, "b": 0.148, "c": 0.135}, "Al": {"a": 0.096, "b": 0.096, "c": 0.076}, "P": {"a": 0.096, "b": 0.102, "c": 0.088}, "O": {"a": 0.127, "b": 0.128, "c": 0.114}}}, "structure": {"cell": {"a": 12.343, "b": 9.024, "c": 9.446, "beta": 94.89}, "sites": [["Cs", "4e", 0.0409, 0.1078, 0.24], ["Cs", "4e", 0.3549, 0.1218, 0.9968], ["Al", "4e", 0.3527, 0.6493, 0.8545], ["P", "4e", 0.1957, 0.7108, 0.5662], ["P", "4e", 0.2406, 0.0304, 0.5757], ["P", "4e", 0.4515, 0.5827, 0.1778], ["O", "4e", 0.0829, 0.6513, 0.5497], ["O", "4e", 0.1749, 0.161, 0.6079], ["O", "4e", 0.1823, 0.6163, 0.1205], ["O", "4e", 0.2522, 0.7205, 0.4294], ["O", "4e", 0.2687, 0.6353, 0.6824], ["O", "4e", 0.2723, 0.0146, 0.4255], ["O", "4e", 0.3515, 0.0362, 0.6782], ["O", "4e", 0.4361, 0.6899, 0.2978], ["O", "4e", 0.4437, 0.6531, 0.0323], ["O", "4e", 0.4483, 0.5089, 0.7828]], "relaxed_in": "r²SCAN", "starting_structure": "a measured one from the Crystallography Open Database"}, "ground_state": {"method": "r²SCAN", "program": "dft", "energy_above_hull_meV_per_atom": 0, "magnetic_order": "none"}, "notes_on_the_results": {"notes": ["The zone's boundary is listed only where a wave doubles the cell. The softest mode there has 45% of its kinetic energy on Cs, 32% on O and 18% on P, and moves the atoms mostly along b."]}, "run_times": {"this_property": ["r²SCAN single point, 433 runs: from 12 s (64 atoms, 16 k-points) to 55 s (128 atoms, 8 k-points) on 16 vCPUs (AMD EPYC), summing to 3.1 h.", "r²SCAN DFPT permittivity and Born charges with their ground state (64 atoms, 12 k-points, further k-points of its own for the field's response): 45 s on 16 vCPUs (AMD EPYC).", "phonopy, phonon spectrum and thermal properties from given force constants (64 atoms): 20 s on 4 vCPUs (AMD EPYC).", "phonopy, phonon density of states from given force constants (64 atoms): 6 s on 4 vCPUs (AMD EPYC).", "phonopy, phonon dispersion from given force constants (64 atoms): 4 s on 4 vCPUs (AMD EPYC).", "Together these used 50 vCPU-hours."]}}